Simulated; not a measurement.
{"formula": "C10H17N7O2", "space_group": "P-1", "property": "band gap", "method": {"name": "HSE06, without phonons or spin–orbit coupling, but for the values that name the coupling", "program": "dft", "known_error": ""}, "notes": ["HSE06's band edges were sought on its k-mesh, at points where the ground state's bands lie at or near their edges, and where its own levels pointed to a narrower gap. So a place that symmetry doesn't fix is usually taken from those bands, and is only rough.", "Coordinates of k are in the reciprocal axes of the conventional cell."], "structure": {"cell": {"a": 7.377, "b": 9.11, "c": 9.882, "alpha": 80.17, "beta": 72.57, "gamma": 84.14}, "sites": [["C", "2i", 0.0095, 0.183, 0.342], ["C", "2i", 0.1111, 0.8559, 0.1498], ["C", "2i", 0.0922, 0.4421, 0.2343], ["C", "2i", 0.1504, 0.3333, 0.4598], ["C", "2i", 0.1897, 0.2421, 0.6828], ["C", "2i", 0.3254, 0.2598, 0.859], ["C", "2i", 0.355, 0.2887, 0.7067], ["C", "2i", 0.3693, 0.6602, 0.869], ["C", "2i", 0.4389, 0.1901, 0.0504], ["C", "2i", 0.4659, 0.9088, 0.7364], ["H", "2i", -0.031, 0.8288, 0.7698], ["H", "2i", -0.0555, 0.482, 0.2427], ["H", "2i", 0.1261, 0.8961, 0.2431], ["H", "2i", 0.1717, 0.5316, 0.2452], ["H", "2i", 0.0729, 0.0862, 0.3959], ["H", "2i", 0.1434, 0.8082, 0.6034], ["H", "2i", 0.1321, 0.9446, 0.0581], ["H", "2i", 0.2163, 0.7638, 0.1261], ["H", "2i", 0.2062, 0.4412, 0.4545], ["H", "2i", 0.1558, 0.4071, 0.1291], ["H", "2i", 0.2168, 0.6904, 0.8905], ["H", "2i", 0.4185, 0.6116, 0.7699], ["H", "2i", 0.362, 0.0877, 0.0768], ["H", "2i", 0.3189, 0.9521, 0.7475], ["H", "2i", 0.5207, 0.865, 0.6348], ["H", "2i", 0.4491, 0, 0.2636], ["H", "2i", 0.3938, 0.5794, 0.9569], ["O", "2i", 0.3338, 0.6584, 0.3605], ["O", "2i", 0.4701, 0.6613, 0.5266], ["N", "2i", 0.0794, 0.1927, 0.8153], ["N", "2i", 0.0979, 0.3168, 0.3458], ["N", "2i", 0.1306, 0.2277, 0.5694], ["N", "2i", 0.1548, 0.2054, 0.9233], ["N", "2i", 0.4455, 0.2834, 0.9337], ["N", "2i", 0.4728, 0.7919, 0.8545], ["N", "2i", 0.476, 0.6744, 0.3978]], "relaxed_in": "r²SCAN+rVV10", "starting_structure": "a measured one from the Crystallography Open Database"}, "values": {"band_gap_eV": 2.91, "gap_type": "indirect, but nearly direct", "valence_top_at": "near k = (0.28, −0.01, 0.45)", "conduction_bottom_at": "Γ", "least_direct_gap_eV": 2.93, "least_direct_gap_at": "near k = (0.24, −0.05, 0.46)", "band_gap_with_spin_orbit_eV": 2.91}, "ground_state": {"method": "r²SCAN+rVV10", "program": "dft", "energy_above_hull_meV_per_atom": 291, "band_gap_eV": 2.1, "magnetic_order": "none"}, "notes_on_the_results": {"notes": ["Spin–orbit coupling doesn't change the gap in r²SCAN on this structure, and so is taken not to change HSE06's.", "The remaining notes are on the crystal's structure and ground state.", "Its volume ends 9% smaller than in the measured structure from which it began. The calculation leaves out thermal and zero-point expansion."]}, "run_times": {"this_property": ["HSE06 single point with band energies (72 atoms, 18 k-points, bands at 8 k-points): 22 s on 32 vCPUs (AMD EPYC).", "r²SCAN single point, 2 runs (72 atoms): 13 s (75 k-points) and 14 s (18 k-points) on 16 vCPUs.", "r²SCAN single point with band energies, 3 runs (72 atoms, 18 k-points): from 12 s (bands at 15 k-points) to 62 s (bands at 77 k-points) on 16 vCPUs (Intel Xeon), summing to 1.8 min.", "r²SCAN+SOC single point with band energies (72 atoms, 18 k-points, with a search for the band edges over many further k-points): 38 s on 16 vCPUs (Intel Xeon).", "Together these used 57 vCPU-minutes.", "Of these, the runs added for a study of the band edges with spin–orbit coupling (methods run: r²SCAN, r²SCAN+SOC) used 45 vCPU-minutes.", "A calculation may also rest on runs that weren't added for it."]}}